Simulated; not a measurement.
{"formula": "YInWO6", "space_group": "P4_2nm", "property": "electric field gradients and quadrupole couplings", "method": {"name": "r²SCAN", "program": "dft", "known_error": "In our tests on 74 crystals, 83 quadrupole couplings of various elements lay typically 10% from the measured ones, and within 25% four times in five, though small ones can be far off."}, "notes": ["The gradients are for atoms at rest. Vzz is the tensor's principal value of largest size. A coupling is the size of eQVzz/h, for the isotope's tabulated quadrupole moment Q (Stone, IAEA, INDC(NDS)-0833, 2021). A site's number counts its element's sites in the structure's order.", "Spin–orbit coupling is left out, which can move the gradients at and beside In and W. In our tests it moved some heavy elements' by next to nothing, and Bi's in Bi₂Se₃ by over half.", "We haven't compared a gradient at W with measurement, so the known error doesn't cover it.", "The remaining notes are on the crystal's structure and ground state.", "The gap in r²SCAN is typically 20 to 30% too narrow, by our tests."], "caution": "Some of these results are doubtful; see the notes after them.", "values": {"sites": {"Y": {"Vzz_1e21_V_per_m2": 6.69, "asymmetry": 0.75}, "In": {"Vzz_1e21_V_per_m2": 2.83, "asymmetry": 0.88, "Vzz_axis": "at right angles to c", "isotope": "115In", "quadrupole_coupling_size_MHz": 52.8, "highest_NQR_line_MHz": 8.22}, "W": {"Vzz_1e21_V_per_m2": 8.99, "asymmetry": 0.97}, "O1": {"Vzz_1e21_V_per_m2": 3.37, "asymmetry": 0.26, "isotope": "17O", "quadrupole_coupling_size_MHz": 2.08, "highest_NQR_line_MHz": 0.617}, "O2": {"Vzz_1e21_V_per_m2": -4.28, "asymmetry": 0.82, "isotope": "17O", "quadrupole_coupling_size_MHz": 2.65, "highest_NQR_line_MHz": 0.721}, "O3": {"Vzz_1e21_V_per_m2": 4.98, "asymmetry": 0.52, "isotope": "17O", "quadrupole_coupling_size_MHz": 3.08, "highest_NQR_line_MHz": 0.883}}}, "structure": {"cell": {"a": 4.895, "c": 9.72}, "sites": [["Y", "2a", 0, 0, 0], ["In", "2a", 0, 0, 0.3306], ["W", "2a", 0, 0, 0.6669], ["O", "4c", 0.1806, 0.1806, 0.514], ["O", "4c", 0.1905, 0.1905, 0.8077], ["O", "4c", 0.2213, 0.2213, 0.1706]], "relaxed_in": "r²SCAN", "starting_structure": "a calculated one from the Alexandria database"}, "ground_state": {"method": "r²SCAN", "program": "dft", "energy_above_hull_meV_per_atom": 68, "magnetic_order": "none"}, "notes_on_the_results": {"notes": ["By Löwdin's projections, In's p orbital along the axis of Vzz holds 0.37 electrons, and the two across it 0.40 each on average. These counts move charge from anions to cations, so they compare only between sites with like neighbours, and to about 0.03 electron. In our tests an imbalance of under 0.2 electron followed the gradient poorly.", "Where the asymmetry is near 1, Vzz's sign and axis say little."]}, "run_times": {"this_property": ["r²SCAN single point with electric field gradients (18 atoms, 192 k-points): 23 s on 4 vCPUs (AMD EPYC).", "r²SCAN single point (18 atoms, 192 k-points): 31 s on 4 vCPUs (AMD EPYC).", "Together these used 3.6 vCPU-minutes."]}}